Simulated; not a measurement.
{"formula": "RuS", "space_group": "P4/nmm", "property": "one free layer's structure and bands, and the energy to peel it off the crystal", "method": {"name": "r²SCAN+rVV10", "program": "dft", "known_error": "In our tests its exfoliation energies lay within the wide scatter of measurements for three crystals and 35% under the one measurement for a fourth, and of gapless layers only graphene has been compared, whose work function it put 0.3 eV too low."}, "notes": ["The layer's values leave out spin–orbit coupling.", "The shortest contact between the crystal's layers is S–S.", "The layer was relaxed with about 14 Å of vacuum between its images, keeping its symmetry, and wasn't tested for distortions or unstable vibrations. Its cell is converged to about 0.3% by its stress, with any steps made between relaxations in fixed cells.", "The space group and the ground state are the bulk crystal's, as are the sizes of the errors in the later notes, though their warnings about the method hold for the layer too."], "structure": {"free_layer": {"layer_group_in_its_standard_setting": "p4/nmm", "cell": {"a": 3.853, "b": 3.853, "gamma": 90.0}, "columns": ["element", "x", "y", "height_Å"], "atoms": [["Ru", 0.0, 0.5, 0.0], ["Ru", 0.5, 0.0, 0.0], ["S", 0.5, 0.5, -1.238], ["S", 0.0, 0.0, 1.238]], "relaxed_in": "r²SCAN+rVV10"}, "bulk_crystal": {"origin_choice": 2, "cell": {"a": 3.868, "c": 4.793}, "sites": [["Ru", "2a", 0.75, 0.25, 0], ["S", "2c", 0.25, 0.25, 0.2554]], "relaxed_in": "r²SCAN+rVV10", "starting_structure": "a calculated one from the Alexandria database"}}, "values": {"exfoliation_energy_meV_per_Å2": 27.5, "exfoliation_energy_meV_per_atom": 103, "layer_band_gap_eV": 0.0, "layer_states_at_fermi_level_per_eV_per_atom": 0.25, "layer_work_function_eV": 4.82, "layer_magnetic_order": "none", "layer_thickness_between_outermost_nuclei_Å": 2.48, "layer_strain_when_freed_percent": -0.4, "layer_spacing_in_the_crystal_Å": 4.79, "shortest_contact_between_layers_Å": 3.6}, "ground_state": {"method": "r²SCAN+rVV10", "program": "dft", "energy_above_hull_meV_per_atom": 147, "magnetic_order": "none"}, "run_times": {"this_property": ["r²SCAN+rVV10 single point, 5 runs (4 atoms): from 7 s (196 k-points, cell with vacuum) to 17 s (196 k-points, spin-polarised, cell with vacuum) on 4 vCPUs (AMD EPYC), summing to 59 s.", "r²SCAN+rVV10 single point (4 atoms, 14×14×14 k-mesh): 9 s on 16 vCPUs (AMD EPYC).", "r²SCAN+rVV10 relaxation in a fixed cell, 3 runs (4 atoms, 196 k-points, cell with vacuum, 4 steps): 11 to 14 s each on 4 vCPUs (AMD EPYC), summing to 39 s.", "r²SCAN+rVV10 single point with band energies (4 atoms, 225 k-points, bands at 111 k-points, cell with vacuum): 12 s on 4 vCPUs (AMD EPYC).", "Together these used 9.7 vCPU-minutes."]}}